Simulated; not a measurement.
{"title": "A matched pair for the selective deposition of HfO₂: Hf(NMe₂)₄, with no inhibitor, on WC(0001) and on HfO₂", "precursor": "Hf(NMe₂)₄ [tetrakis(dimethylamido)hafnium]", "series": ["Selective deposition: Hf(NMe₂)₄ [tetrakis(dimethylamido)hafnium], with no inhibitor, on two surfaces. The first is each member in turn, and the second is amorphous HfO₂ with 6.7 OH per nm²"], "method": "Plane-wave PAW DFT, on periodic slabs. Learned potentials quenched any glass and proposed the poses and paths, and r²SCAN+rVV10 refined the lowest, so it gives the structures, bond lengths and charges. The other functionals' energies are single points on those structures, with hybrids only where the slab has a gap. A lower pose or path may exist, and only a few sorts of first reaction were searched.", "known_errors": "Such calculations failed our test of whether they predict a measured selectivity. A kinetic rule, which we fixed beforehand, turned their energies into a call of growth on one surface, on the other, or with no selectivity. It was right for 22 of 50 published cases (44%), where always saying “no selectivity” is right for 25. Of the 25 selective cases it got 6 and had 3 backwards, and it called 9 of the other 25 selective. Where all the functionals agreed it was right for 19 of 38. On 24 further cases it got 11, as does that same guess. This tests the slabs, the energies and that rule together, and says nothing of any one energy's accuracy. The simpler comparisons of rates that are given here weren't tested themselves, and neither they nor the methods' agreement should be read as a forecast of whether or where a film grows. Each surface is one small, ideal patch, which is taken to stay as it is. A rate is that of the most reactive site that was found, however scarce, so a face with few such sites can seem as reactive as one with many. Steps, grain boundaries, dirt, later reactions, the precursor's decomposition in the gas and the growth of nuclei are left out, so a ratio of first steps' rates isn't a film's selectivity. This method's transition states missed our check against measurements: r²SCAN+rVV10 put 18 of 19, mostly of small molecules on silicon and metals, lower against the gas than experiments do, and was off by 0.38 eV on average (76% of their mean size, or 3.7 decades in a rate at 250 °C), and rev-vdW-DF2 by 0.30 eV (59%). A second check judged r²SCAN+rVV10's mean errors by pass marks that we fixed beforehand. Its measurements are mostly of small molecules, and its desorptions mostly of weakly bound ones, near 200 K. The 55 free-energy barriers to desorption from metals were 22% off, mostly too high, which passes, but is no better than guessing one value for all (rev-vdW-DF2 was 30% off, mostly too low, and misses). Without Au and Ag r²SCAN+rVV10's error is 32%, which would miss. The 31 on bare oxides and graphite were 18% off, which passes (rev-vdW-DF2 was 29% off, and misses). The 20 prefactors of desorption were 1.5 decades off, mostly too high, which only just passes, but is no better than guessing one value for all. The 16 free-energy barriers to a first reaction on metals were 26% off, mostly too low, which misses (rev-vdW-DF2 was 26% off, mostly too low, and misses). The 14 free-energy barriers to a layer's decomposition on metals were 51% off, mostly too high, which misses, and is no better than guessing one value for all (rev-vdW-DF2 was 50% off, and misses). The worst was four times too high, in a perfect layer that left its fragments no free site, and 3 more layers gave no value. The 10 chances that a precursor reacts at a collision were 4.2 decades off, too high in 8, which misses, and is no better than guessing one value for all (rev-vdW-DF2 was 4.0 decades off, too high in 8, and misses). About half of those references are our estimates from the dose that saturates a face, whereas the calculation is for its best site. The 12 chances that H₂ or CH₄ reacts at a collision with a metal were 1.6 decades off, too high in 12, which passes (rev-vdW-DF2 was 1.0 decades off, too high in 10, and passes). The 43 full layers' densities were 27% off, which misses. On metals the outcome was right for 42 of 43 molecules that react on heating, and 18 of 27 that leave whole, which misses. Another 5 of its slowest cases hadn't ended. No rate was checked for a precursor of Mo, Ru or Hf, on a native oxide, or for any precursor on a layer.", "definitions": "Energies are electronic ones, in eV, with no zero-point term. A binding energy, a top and a reaction energy count from the surface and the molecule apart, and are negative where they lie lower. A reaction's top is its highest saddle, or what stands in for one, and its products may lie higher still. Its barrier is that top above the whole molecule's bound state, as it's given. No barrier was searched between that state and the gas or a path's start, so the desorption barrier is taken as the binding's size. A reaction's values are those of the site where its path was followed, and its product may lie lower at another. A table of the fastest reaction's rates takes each method's own fastest at each temperature. A star marks what is bound to the surface, and ·H a molecule or ligand that has taken up a hydrogen.", "rates": {"about": "Rates are by transition-state theory, from each named method's energies on r²SCAN+rVV10's structures, with a value for each temperature. The spread is the range of the methods' logarithms. rev-vdW-DF2 and optB88-vdW are close kin, so their agreement shows little. Gases are ideal, with their translation, rigid rotation, symmetry number and spin. Calculated vibrations are r²SCAN+rVV10's harmonic ones, of the whole molecule and of the surface's light atoms that it engages. A small imaginary one counts as real, and any under 50 cm⁻¹ is raised to that. Estimated vibrations come from a rule of ours, which turns a gas's rigid motions into soft vibrations and is fitted to calculated ones, so their prefactors are only typical ones. On 919 calculated states, most of them outside that fit, it misses the free energy's thermal part by 12% on average (about 13-fold in a rate at 280 °C), and by far more with bulky ligands, so it's shifted to match a like calculated state where there is one. Every site is taken to cover 0.2 nm², to match the calculated one, to ignore its neighbours and to trap each molecule that strikes it while it's empty. Desorption follows from that by detailed balance. “At once” marks a constant over kT/h, about 10¹³ s⁻¹, where this theory fails and no spread is given. A reaction's rate is how fast an unreacted site is converted for good, if that were its only reaction. A product can fall back until its by-product leaves, or until a further step uses it up, which is assumed to take a second. Only the time that a site spends unreacted is counted, so a rate can exceed that step's. An H atom that splits off an arriving molecule on a metal is assumed not to return. The rate includes the wait for a molecule, so it can't exceed the collisions, and methods that all reach that limit may still differ on the barrier. Tunnelling, other conformers and a weakly bound molecule's free gliding are left out, so the spread isn't the whole error. These are single steps on an ideal face, and not rates of growth.", "celsius": [150, 250, 350], "pressures_Pa": {"precursor": 10}}, "surfaces": {"WC(0001)": {"is": "bare WC(0001), ending in W", "work_function_eV": {"r²SCAN+rVV10": 5.17}}, "HfO₂": {"is": "amorphous HfO₂ with 6.7 OH per nm²", "note": "This is one patch of 1.2 nm² of one glass, whose sites differ from each other and from other patches'.", "slab's_band_edges_from_the_vacuum_eV": {"r²SCAN+rVV10": {"highest_filled": -5.69, "lowest_empty": -1.4}, "HSE06-D3(BJ)": {"highest_filled": -6.39, "lowest_empty": -1.07}}}}, "precursor_on_the_clean_surfaces": {"WC(0001)": {"cell": "0.88 nm², 84 atoms before the gas, 3×3 k-points and 510 eV", "whole_molecule": {"held_by": "3 bonds between its N and the face's W", "shortest_distances_Å": {"its N to the face's W": 2.34}, "its_most_stretched_bond": "Hf–N, by 5%", "bader_charge_of_the_bound_molecule_e": -0.39, "binding_energy_eV": {"r²SCAN+rVV10": -3.99, "rev-vdW-DF2": -3.59, "optB88-vdW": -3.6, "spread": "0.40 eV (10%)"}, "vibrations": "calculated", "desorption": {"log10_rate_constant_per_second": {"r²SCAN+rVV10": [-23.2, -14.2, -8.0], "rev-vdW-DF2": [-18.5, -10.3, -4.8], "optB88-vdW": [-18.6, -10.4, -4.9], "spread": [4.7, 3.9, 3.2]}}}, "fastest_reaction_by_r²SCAN+rVV10_at_250_C": {"equation": "Hf(NMe₂)₄ → C₈H₂₃HfN₄* + H*, by C–H scission", "doubts": ["Some of these results are doubtful; see the notes after them."], "sort": "scission of one of its C–H bonds", "lengths_at_its_top_Å": {"C–H, parting": 1.53}, "bader_charge_of_the_gas's_atoms_at_its_end_e": -1.39, "barrier_eV": {"r²SCAN+rVV10": 0.64, "rev-vdW-DF2": 0.58, "optB88-vdW": 0.65, "spread": "0.07 eV (11%)"}, "vibrations": "calculated", "notes_on_the_results": {"doubts": ["On its path the molecule comes near its periodic image, so the values include that contact."]}}, "log10_rate_of_the_fastest_reaction_per_site_per_second": {"r²SCAN+rVV10": [4.1, 4.1, 4.0], "rev-vdW-DF2": [4.1, 4.1, 4.0], "optB88-vdW": [4.1, 4.1, 4.0], "spread": [0.0, 0.0, 0.0]}, "other_reactions": [{"equation": "Hf(NMe₂)₄ → Hf(NMe₂)₃* + NMe₂*", "doubts": ["Some of these results are doubtful; see the notes after them."], "notes_on_the_results": {"doubts": ["At 250 °C its product mostly falls back.", "On its path the molecule comes near its periodic image, so the values include that contact."]}}]}, "HfO₂": {"cell": "1.19 nm², 105 atoms before the gas, 1×1 k-points and 540 eV", "doubts": ["Some of these results are doubtful; see the notes after them."], "whole_molecule": {"held_by": "1 bond between its Hf and the face's O, 1 bond between its N and the face's Hf and 1 hydrogen bond between its N and the face's H", "shortest_distances_Å": {"its Hf to the face's O": 2.13, "its N to the face's Hf": 2.33, "its N to the face's H": 1.88}, "its_most_stretched_bond": "Hf–N, by 11%", "bader_charge_of_the_bound_molecule_e": 0.07, "binding_energy_eV": {"r²SCAN+rVV10": -2.19, "rev-vdW-DF2": -1.83, "optB88-vdW": -2.14, "HSE06-D3(BJ)": -2.18, "ωB97M-V": -2.24, "spread": "0.41 eV (19%)"}, "vibrations": "calculated", "desorption": {"log10_rate_constant_per_second": {"r²SCAN+rVV10": [-2.5, 2.2, 5.5], "rev-vdW-DF2": [1.7, 5.7, 8.3], "optB88-vdW": [-1.9, 2.7, 5.9], "HSE06-D3(BJ)": [-2.4, 2.3, 5.5], "ωB97M-V": [-3.2, 1.7, 5.0], "spread": [4.9, 4.0, 3.3]}}}, "fastest_reaction_by_r²SCAN+rVV10_at_250_C": {"equation": "O–H* + Hf(NMe₂)₄ → O–Hf(NMe₂)₃* + HNMe₂", "doubts": ["Some of these results are doubtful; see the notes after them."], "sort": "exchange of its NMe₂ with the face's O–H", "lengths_at_its_top_Å": {"O–H, parting": 1.1, "H–N, forming": 1.5, "Hf–O, forming": 2.56}, "barrier_eV": {"r²SCAN+rVV10": 0.13, "rev-vdW-DF2": 0.16, "optB88-vdW": 0.12, "HSE06-D3(BJ)": 0.13, "ωB97M-V": 0.11, "spread": "0.05 eV (38%)"}, "desorption_barrier_of_the_by_product_eV": {"r²SCAN+rVV10": 1.08, "rev-vdW-DF2": 0.94, "optB88-vdW": 1.08, "HSE06-D3(BJ)": 0.92, "ωB97M-V": 1.17, "spread": "0.25 eV (23%)"}, "vibrations": "calculated and estimated", "notes_on_the_results": {"doubts": ["Another proposed path, which might be lower, came to nothing in DFT."]}}, "log10_rate_of_the_fastest_reaction_per_site_per_second": {"r²SCAN+rVV10": [4.1, 4.1, 4.0], "rev-vdW-DF2": [4.1, 4.1, 3.9], "optB88-vdW": [4.1, 4.1, 4.0], "HSE06-D3(BJ)": [4.1, 4.1, 4.0], "ωB97M-V": [4.1, 4.1, 4.0], "spread": [0.0, 0.0, 0.1]}, "other_reactions": [{"equation": "Hf(NMe₂)₄ → HfC₈H₂₄N₄(H)*, with what it took from the face in brackets", "no_result": "DFT followed it, but its top, its product or its rate was unsound, so its values are left out. As calculated it wasn't clearly faster than those that are given, though it might be."}, {"equation": "Hf(NMe₂)₄ → Hf(NMe₂)₃* + NMe₂*", "no_result": "DFT followed it, but its top, its product or its rate was unsound, so its values are left out. As calculated it wasn't clearly faster than those that are given, though it might be."}], "notes_on_the_results": {"doubts": ["The face has rearranged under the bound molecule, in that 1 of its Hf–O bonds parted. The binding includes that, and no barrier to it was searched for."]}}}, "comparison": {"about": "These are calculated steps on ideal slabs, and no forecast of whether or where a film grows, even where the methods agree. A rule that we built on such steps called 22 of 50 published cases of selective deposition rightly (44%), where always saying “no selectivity” gets 25. What follows comes from the same states as the rates above. The precursor's uptake is how often an empty site gains it for at least a second. Where the bound molecule stays that long, every collision is assumed to count, less any that a calculated saddle before that state turns back. Otherwise it's the collisions times the chance of its likeliest reaction that leaves its central atom there. It has a range where a product can fall back or carry that atom off, or where the whole molecule, if it ignored its neighbours, would fill most sites but leaves within a second, as the further step that uses that state up takes a second or no time. Where r²SCAN+rVV10 has a by-product leave within that second, its calculated exit is the further step, and gives no range.", "log10_of_the_precursor's_uptake_on_WC(0001)_over_that_on_HfO₂": {"r²SCAN+rVV10": [0.0, 0.0, 0.0], "rev-vdW-DF2": [0.0, 0.0, 0.2], "optB88-vdW": [0.0, 0.0, 0.0], "spread": [0.0, 0.0, 0.2]}, "at_250_C": "By r²SCAN+rVV10, on WC(0001) the precursor binds by 4.0 eV and stays, and is assumed to be taken up at every collision, which is an upper limit, as any barrier on its way in is left out. On HfO₂ the precursor is taken up by reacting (O–H* + Hf(NMe₂)₄ → O–Hf(NMe₂)₃* + HNMe₂), at about 10^4 s⁻¹. Its calculated uptake is within tenfold on the two by all 3 methods. It's over 1 s⁻¹ on both by all 3 methods."}, "run_times": {"about": "Measured hours of all the calculations that this pair draws on, most of which other records share. A card is a GPU.", "programs": ["dft", "dft", "PET-MAD-S 1.6.0", "simple-dftd3 1.7"], "r²SCAN+rVV10": {"core_hours": 475.19}, "rev-vdW-DF2": {"core_hours": 29.01}, "optB88-vdW": {"core_hours": 23.55}, "HSE06-D3(BJ)": {"core_hours": 3.02, "card_hours": 0.06}, "ωB97M-V": {"core_hours": 8.68, "card_hours": 0.14}, "searches, and other runs": {"core_hours": 117.47, "card_hours": 0.11}}}